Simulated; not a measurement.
{"material": "Al0.67Sc0.33N with Ca on 4.17% of the cation sites and O on 4.17% of the anion sites, stress-free", "wanted": "its permittivity, stiffness and piezoelectric constants", "series": ["Wurtzites with 2 Ca on cation sites and 2 O on anion sites, in a cell of 48 formula units, stress-free: the host changes", "Al0.67Sc0.33N with 2 X on cation sites and 2 O on anion sites, in a cell of 48 formula units, stress-free: the element X changes", "Al0.67Sc0.33N with n Ca on cation sites and n O on anion sites, in a cell of 48 formula units, stress-free: the number n changes"], "method": "Plane-wave PAW DFT in our DFT code, at 0 K, in a neutral periodic cell of 48 formula units, Al30Sc16Ca2N46O2, with a smooth cutoff centred at 570 eV (510 in HSE06). Structures were searched with the learned potential PET-MAD, and relaxed on the forces of r²SCAN+rVV10. The cations are in one fixed quasi-random arrangement. Vacancies and guest anions are on the lowest sites that a search of the stress-free phase found. The cell's a and c are relaxed, and it keeps its hexagonal shape. Values in r²SCAN, PBEsol, LDA and HSE06 are each relaxed again in that functional, on its own lattice. Gaps are between the last filled and the first empty level on four k-points that include Γ, after a search for lower electronic states. Optical permittivities and Born charges are by perturbation theory, on k-points that our DFT code refines. The ions' harmonic response, the stiffness and the Berry phases are by finite differences on the k-point (¼, ¼, ¼), and in HSE06 on those four points.", "definitions": "Permittivities are relative and at fixed strain, stiffnesses are at fixed field, and piezoelectric constants are the proper ones. All are those of one domain, with no part from moving walls, hopping defects or a change of phase. Axis 3 is c, from a cation to the anion that it bonds along c, and the tensors are averaged about it. d33f = e33/C33 and e31f = e31 − e33·C13/C33 are a clamped film's, kt² = e33²/(e33² + ε₀·ε33·C33), and the sound speed is the longitudinal one at open circuit. The effective polar frequency is that at which one vibration with all the Born charges' strength would give the ions' part of the permittivity. The shifts are means along axis 3, for a field or a strain along it, and linearity is tested only there. Coordinations are Hoppe's effective ones.", "known_errors": ["Mean errors of r²SCAN+rVV10 against measurements at room temperature, with marks that were set beforehand: undoped wurtzites' stiffness, 5% on 15 values (mark 10%); undoped wurtzites' piezoelectric constants, 17% on 6 values (mark 20%); undoped wurtzites' static permittivity, 8% on 5 values (mark 15%); AlScN's stiffness, 5% on 14 values (mark 10%) and 8% on 6 changes with doping (mark 50%); AlScN's piezoelectric constants e, 10% on 11 values (mark 20%) and 22% on 2 changes with doping (mark 50%); AlScN's piezoelectric constants d, 13% on 7 values (mark 30%); d33 in wurtzite alloys other than AlScN, 57% on 4 values (mark 30%), which misses; their gain in d33, 37% on 6 changes with doping (mark 50%); AlN alloys' coupling, 36% on 7 values (mark 30%) and 65% on 2 changes with doping (mark 50%), which misses; AlN alloys' sound speed, 6% on 5 values (mark 7%) and 20% on 3 changes with doping (mark 50%); AlN alloys' static permittivity, 19% on 8 values (mark 20%); wurtzites' optical permittivity, 12% on 11 values (mark 10%) and 37% on 5 changes with doping (mark 50%), which misses.", "For AlN and its alloys alone, the sizes were off by these amounts: static permittivity −35 to +15% (9 values); constants e −13 to +24% (14 values); constants d −22 to +28% (9 values); coupling −4 to +94% (7 values); stiffness −16 to +14% (19 values); optical permittivity −6 to −3% (3 values).", "Most alloys' measured values are films' or resonators', and laboratories differ by up to about half, so that error may not all be the method's. Strained films, GaN's piezoelectric constants and hosts other than AlN, GaN and ZnO weren't checked against measurements.", "Against denser k-meshes, in three alloys, the semilocal permittivities, stiffnesses and e33 moved by 0.2% at most, and the shears' e by under 2%.", "In 8 polar cells VASP, along our DFT code's patterns of shifts, differed on average by 12.6% in the ions' part of ε33, 1.2% in e33 and 0.3% in C33.", "In 12 nitride alloys, the standard deviation between two or three quasi-random arrangements was 0 to 8% in e33, 1 to 12% in d33f and 0 to 5% in ε33."], "phases": {"wurtzite": {"static_permittivity_33": {"r²SCAN+rVV10": 14.35, "r²SCAN": 14.29, "PBEsol": 15.61, "LDA": 15.47, "HSE06": 14.25}, "static_permittivity_11": {"r²SCAN+rVV10": 9.56, "r²SCAN": 9.6, "PBEsol": 10.14, "LDA": 9.95, "HSE06": 9.35}, "optical_permittivity_33": {"r²SCAN+rVV10": 5.19, "r²SCAN": 5.17, "PBEsol": 5.71, "LDA": 5.66, "HSE06": 4.92}, "optical_permittivity_11": {"r²SCAN+rVV10": 4.98, "r²SCAN": 4.95, "PBEsol": 5.41, "LDA": 5.38, "HSE06": 4.72}, "e33_C_per_m2": {"r²SCAN+rVV10": 2.89, "r²SCAN": 2.78, "PBEsol": 3.09, "LDA": 3.26, "HSE06": 2.9}, "e31_C_per_m2": {"r²SCAN+rVV10": -0.8, "r²SCAN": -0.77, "PBEsol": -0.83, "LDA": -0.88, "HSE06": -0.79}, "e15_C_per_m2": {"r²SCAN+rVV10": -0.24, "r²SCAN": -0.23, "PBEsol": -0.24, "LDA": -0.25, "HSE06": -0.22}, "d33_pm_per_V": {"r²SCAN+rVV10": 31.7, "r²SCAN": 29.1, "PBEsol": 43.1, "LDA": 46.4, "HSE06": 32.3}, "d31_pm_per_V": {"r²SCAN+rVV10": -11.0, "r²SCAN": -10.1, "PBEsol": -14.8, "LDA": -15.9, "HSE06": -11.2}, "d15_pm_per_V": {"r²SCAN+rVV10": -2.3, "r²SCAN": -2.2, "PBEsol": -2.4, "LDA": -2.4, "HSE06": -2.1}, "d33f_pm_per_V": {"r²SCAN+rVV10": 15.84, "r²SCAN": 14.99, "PBEsol": 19.27, "LDA": 19.85, "HSE06": 16.11}, "e31f_C_per_m2": {"r²SCAN+rVV10": -2.89, "r²SCAN": -2.7, "PBEsol": -3.32, "LDA": -3.61, "HSE06": -2.9}, "thickness_coupling_kt2_percent": {"r²SCAN+rVV10": 26.5, "r²SCAN": 24.8, "PBEsol": 30.1, "LDA": 32.1, "HSE06": 27.1}, "C33_GPa": {"r²SCAN+rVV10": 183, "r²SCAN": 186, "PBEsol": 160, "LDA": 164, "HSE06": 180}, "C11_GPa": {"r²SCAN+rVV10": 296, "r²SCAN": 295, "PBEsol": 281, "LDA": 295, "HSE06": 298}, "C12_GPa": {"r²SCAN+rVV10": 155, "r²SCAN": 150, "PBEsol": 152, "LDA": 164, "HSE06": 152}, "C13_GPa": {"r²SCAN+rVV10": 132, "r²SCAN": 129, "PBEsol": 129, "LDA": 138, "HSE06": 131}, "C44_GPa": {"r²SCAN+rVV10": 103, "r²SCAN": 102, "PBEsol": 99, "LDA": 104, "HSE06": 105}, "sound_speed_along_c_km_per_s": {"r²SCAN+rVV10": 8.58, "r²SCAN": 8.57, "PBEsol": 8.24, "LDA": 8.34, "HSE06": 8.56}, "gap_eV": {"r²SCAN+rVV10": 3.17, "r²SCAN": 3.21, "PBEsol": 2.75, "LDA": 2.68, "HSE06": 4.14}, "lattice_constants_A": {"r²SCAN+rVV10": [3.303, 4.952], "r²SCAN": [3.303, 4.977], "PBEsol": [3.311, 4.92], "LDA": [3.289, 4.856], "HSE06": [3.304, 4.953]}, "what_explains_them_in_r²SCAN+rVV10": {"c_over_a": 1.499, "mean_u": 0.4029, "least_and_most_buckling_of_a_column_A": [0.17, 0.61], "volume_per_cation_site_A3": 23.39, "density_g_per_cm3": 3.38, "by_element": {"Al": {"coordination": 4.0, "bond_A": 1.908, "bader_charge_e": 2.49, "born_charge_11_33_e": [2.63, 2.73], "shift_against_N_pm_per_MV_per_cm": 0.31, "shift_against_N_pm_per_percent_of_strain": 1.21}, "Sc": {"coordination": 4.0, "bond_A": 2.079, "bader_charge_e": 1.89, "born_charge_11_33_e": [3.03, 3.31], "shift_against_N_pm_per_MV_per_cm": 0.56, "shift_against_N_pm_per_percent_of_strain": 2.47}, "Ca": {"coordination": 4.1, "bond_A": 2.258, "bader_charge_e": 1.45, "born_charge_11_33_e": [2.27, 2.32], "shift_against_N_pm_per_MV_per_cm": 0.37, "shift_against_N_pm_per_percent_of_strain": 2.04}, "N": {"coordination": 3.7, "bond_A": 1.951, "bader_charge_e": -2.28, "born_charge_11_33_e": [-2.77, -2.93]}, "O": {"coordination": 3.6, "bond_A": 2.02, "bader_charge_e": -1.48, "born_charge_11_33_e": [-2.3, -2.54], "shift_against_N_pm_per_MV_per_cm": 0.2, "shift_against_N_pm_per_percent_of_strain": 0.9}}, "largest_shear_stress_that_the_held_shape_leaves_GPa": 0.6, "vacancies'_and_guest_anions'_sites": [{"what": "O", "bonded_sites": ["Ca", "Sc", "Sc", "Sc"], "nearest_dopant_A": 2.0}, {"what": "O", "bonded_sites": ["Al", "Ca", "Sc", "Sc"], "nearest_dopant_A": 2.0}], "effective_polar_frequency_11_33_per_cm": [599, 447], "ions'_part_of_the_permittivity_33": {"linear": 9.16, "between fields of ±1 MV/cm": 9.14}, "with_the_ions_clamped": {"e33_C_per_m2": -0.43, "C33_GPa": 346}, "ions'_part_of_e33_C_per_m2": {"linear": 3.32, "between strains of ±0.5%": 3.33}}}}, "changes": {"from": "AlN with Sc on 33.3% of the cation sites, stress-free", "the wurtzite phase's static permittivity along c": {"r²SCAN+rVV10": 1.42, "r²SCAN": 1.4, "PBEsol": 1.7, "LDA": 1.71, "HSE06": 1.47, "methods_agree_on_the_sign": "yes"}, "the wurtzite phase's e33, in C/m²": {"r²SCAN+rVV10": 0.37, "r²SCAN": 0.37, "PBEsol": 0.4, "LDA": 0.41, "HSE06": 0.37, "methods_agree_on_the_sign": "yes"}, "the wurtzite phase's d33 with its plane clamped, in pm/V": {"r²SCAN+rVV10": 3.78, "r²SCAN": 3.67, "PBEsol": 4.75, "LDA": 4.56, "HSE06": 3.94, "methods_agree_on_the_sign": "yes"}, "the wurtzite phase's thickness coupling kt², in %": {"r²SCAN+rVV10": 5.5, "r²SCAN": 5.5, "PBEsol": 6.1, "LDA": 5.7, "HSE06": 5.7, "methods_agree_on_the_sign": "yes"}, "the wurtzite phase's C33, in GPa": {"r²SCAN+rVV10": -26, "r²SCAN": -27, "PBEsol": -25, "LDA": -23, "HSE06": -28, "methods_agree_on_the_sign": "yes"}}, "r²SCAN+rVV10_structure_of_the_wurtzite_phase": {"cell_A": [[9.908, 0.0, 0.0], [0.0, 11.44, 0.0], [0.0, 0.0, 9.904]], "fractional_positions": {"Al": "0.0000 0.0115 0.0032; 0.1677 0.2423 0.0003; 0.0000 0.1576 0.2535; 0.9961 0.0048 0.5043; 0.1520 0.2537 0.5038; 0.9963 0.1623 0.7526; 0.1672 0.4116 0.7575; 0.1624 0.9263 0.2550; 0.9941 0.4969 0.5224; 0.0004 0.6696 0.7508; 0.1635 0.9242 0.7540; 0.3354 0.1702 0.2638; 0.5052 0.4092 0.2604; 0.5122 0.2488 0.5018; 0.3410 0.4954 0.0103; 0.5003 0.7483 0.9996; 0.5082 0.9221 0.2593; 0.5137 0.7530 0.5071; 0.5020 0.9139 0.7481; 0.8330 0.2430 0.0068; 0.6663 0.1603 0.2588; 0.6720 0.9973 0.5065; 0.8336 0.2397 0.5022; 0.6746 0.1560 0.7469; 0.6585 0.4991 0.0080; 0.8323 0.9297 0.2588; 0.6708 0.5059 0.5022; 0.8304 0.7510 0.5197; 0.6637 0.6720 0.7562; 0.8399 0.9259 0.7482", "Sc": "0.1642 0.4033 0.2373; 0.9966 0.4917 0.9731; 0.1694 0.7595 0.9887; 0.1607 0.7553 0.5058; 0.3344 0.0022 0.0051; 0.5038 0.2533 0.9973; 0.3361 0.9996 0.4843; 0.3311 0.1671 0.7314; 0.5003 0.4185 0.7402; 0.3399 0.6746 0.2427; 0.3306 0.4939 0.4851; 0.3392 0.6638 0.7450; 0.6684 0.0005 0.9935; 0.8261 0.4049 0.2412; 0.8298 0.7613 0.9750; 0.6651 0.6752 0.2431", "Ca": "0.9919 0.6707 0.2473; 0.8193 0.4027 0.7421", "N": "0.9967 0.9998 0.1965; 0.1670 0.2268 0.1938; 0.9982 0.1643 0.4433; 0.1417 0.4123 0.4456; 0.0043 0.0013 0.6942; 0.1456 0.2555 0.6949; 0.9997 0.1729 0.9471; 0.1841 0.4057 0.9583; 0.1760 0.7719 0.2001; 0.9844 0.6594 0.4818; 0.1496 0.9268 0.4437; 0.0156 0.5066 0.7212; 0.1592 0.7600 0.7216; 0.9974 0.6674 0.9509; 0.1556 0.9360 0.9440; 0.3391 0.0057 0.2278; 0.5029 0.2459 0.2121; 0.3310 0.1867 0.4601; 0.5186 0.4099 0.4523; 0.3342 0.9867 0.6979; 0.5202 0.2406 0.6936; 0.3275 0.1714 0.9416; 0.5001 0.4270 0.9511; 0.3446 0.4890 0.2100; 0.5041 0.7707 0.1891; 0.3480 0.6763 0.4610; 0.5200 0.9110 0.4485; 0.3179 0.4895 0.6923; 0.5146 0.7577 0.6966; 0.3443 0.6567 0.9638; 0.4984 0.9035 0.9385; 0.6676 0.0023 0.2062; 0.8329 0.2277 0.1992; 0.6683 0.1596 0.4484; 0.8322 0.4121 0.4670; 0.6674 0.9940 0.7005; 0.8351 0.2146 0.6857; 0.6784 0.1705 0.9378; 0.8141 0.4061 0.9819; 0.6528 0.4985 0.2006; 0.6745 0.6716 0.4514; 0.8360 0.9154 0.4528; 0.6524 0.5250 0.6875; 0.8319 0.7565 0.7177; 0.6565 0.6602 0.9532; 0.8491 0.9348 0.9364", "O": "0.9962 0.4879 0.1839; 0.8208 0.7828 0.1865"}}, "run_times": ["one phase's search with PET-MAD, and its r²SCAN+rVV10 relaxations in our DFT code, 2 runs (96 atoms): 1,318 to 2,008 s each on 8 vCPUs (AMD EPYC).", "r²SCAN+rVV10 relaxations and responses to fields and strains, for 1 phase, in our DFT code (96 atoms): 838 s on 16 vCPUs (AMD EPYC).", "the phases relaxed again in r²SCAN, in our DFT code, with steps from PET-MAD (96 atoms): 49 s on 8 vCPUs (AMD EPYC).", "r²SCAN relaxations and responses to fields and strains, for 1 phase, in our DFT code (96 atoms): 396 s on 16 vCPUs (AMD EPYC).", "the phases relaxed again in PBEsol, in our DFT code, with steps from PET-MAD (96 atoms): 55 s on 8 vCPUs (AMD EPYC).", "PBEsol relaxations and responses to fields and strains, for 1 phase, in our DFT code (96 atoms): 261 s on 16 vCPUs (AMD EPYC).", "the phases relaxed again in LDA, in our DFT code, with steps from PET-MAD (96 atoms): 65 s on 8 vCPUs (AMD EPYC).", "LDA relaxations and responses to fields and strains, for 1 phase, in our DFT code (96 atoms): 390 s on 16 vCPUs (AMD EPYC).", "HSE06 relaxations and responses to fields and strains, for 1 phase, in our DFT code (96 atoms): 131 s on one H200."]}